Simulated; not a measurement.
{"material": "amorphous Hf₆₂Si₃₈ oxynitride with 50% N", "nominal_atomic_percent": {"Hf": 23.85, "N": 30.77, "O": 30.77, "Si": 14.62}, "how_its_cells_were_made": "The learned potential PET-MAD-S 1.6 cooled 6 melts of about 102 atoms (starting temperature 4000 to 4500 K) at 89 to 99 K/ps, with its pressure corrected to DFT's, to 45% of their starting temperature, and then to 300 K in a few ps. VASP, in r²SCAN+rVV10 without spin, then relaxed each glass's atoms and volume at 0 K. Springs kept the hot anions from pairing. So fast a quench leaves more disorder than a real glass has, and the composition may really crystallise or unmix.", "cell": "Number 3 of 6. One cell's values scatter about the glass's.", "atoms_in_the_cell": {"Hf": 23, "N": 30, "O": 31, "Si": 15}, "structure": {"method": "A learned potential's quench, last relaxed in r²SCAN+rVV10 by our DFT code.", "cubic_cell_side_angstrom": 10.788, "positions_angstrom": {"Hf": [[9.65, 9.96, 5.68], [2.52, 1.72, 6.71], [7.7, 8.05, 0.25], [3.22, 0.67, 1.17], [0.27, 5.97, 0.16], [4.25, 2.62, 9.38], [2.95, 5.36, 7.05], [1.28, 9.36, 2.95], [0.19, 3.93, 5.61], [0.6, 3.07, 8.9], [2.73, 8.58, 6.35], [9.02, 10.54, 8.59], [5.11, 10.75, 7.25], [5.85, 4.13, 2.73], [7.25, 7.58, 7.6], [7.29, 8.32, 4.07], [0.24, 7.98, 8.11], [6.86, 5.04, 10.0], [3.17, 4.63, 0.54], [7.74, 1.6, 4.85], [8.16, 2.61, 8.04], [9.73, 3.17, 2.75], [8.9, 10.54, 2.39]], "N": [[5.36, 8.84, 7.93], [1.73, 0.64, 2.57], [0.39, 10.06, 8.95], [0.99, 7.97, 10.4], [2.98, 10.42, 7.45], [7.88, 10.28, 4.39], [4.49, 0.31, 2.75], [7.86, 4.16, 2.36], [9.14, 8.9, 10.03], [8.96, 8.78, 7.36], [3.18, 2.28, 4.49], [7.78, 5.6, 8.09], [2.73, 10.2, 10.34], [4.93, 0.06, 5.24], [6.35, 7.08, 9.71], [9.79, 3.77, 7.47], [6.65, 7.22, 5.75], [8.46, 6.17, 0.41], [0.99, 3.23, 3.61], [5.96, 2.47, 3.89], [2.07, 7.14, 7.6], [8.76, 0.82, 6.75], [2.07, 1.66, 8.83], [1.65, 3.61, 7.12], [6.11, 3.44, 8.76], [10.51, 6.09, 8.88], [7.94, 0.63, 0.36], [4.95, 4.88, 6.52], [4.49, 2.1, 7.3], [9.74, 1.66, 9.23]], "O": [[8.49, 1.57, 2.97], [5.61, 5.63, 3.93], [10.41, 10.23, 3.75], [1.0, 1.16, 5.38], [9.25, 8.09, 4.91], [2.89, 9.3, 4.32], [2.06, 6.12, 1.01], [5.38, 8.57, 3.56], [1.06, 4.18, 10.48], [3.55, 4.25, 2.63], [10.37, 5.74, 5.14], [8.23, 3.37, 10.2], [7.83, 8.84, 2.08], [6.85, 0.46, 8.71], [5.12, 1.14, 10.56], [3.19, 2.57, 0.49], [10.09, 2.15, 1.07], [6.01, 9.48, 10.56], [9.36, 2.97, 4.79], [2.28, 4.95, 5.05], [0.73, 8.99, 6.23], [6.96, 2.86, 6.37], [10.66, 9.85, 1.26], [10.27, 5.07, 1.93], [2.72, 8.84, 1.65], [5.33, 4.63, 0.65], [3.47, 4.5, 9.23], [3.83, 7.77, 10.2], [0.44, 7.52, 3.25], [3.91, 6.99, 5.7], [8.65, 6.6, 3.2]], "Si": [[8.67, 5.54, 1.93], [4.44, 9.8, 3.87], [1.6, 1.61, 3.9], [6.49, 0.3, 10.35], [9.36, 5.28, 8.07], [8.96, 1.96, 10.73], [5.61, 3.45, 7.1], [10.71, 9.3, 10.52], [10.02, 6.94, 4.12], [2.56, 8.57, 0.06], [2.02, 10.74, 8.91], [5.33, 6.19, 5.45], [5.21, 8.31, 9.53], [2.6, 3.87, 3.89], [4.69, 1.42, 4.07]]}}, "density": {"method": "The volume that VASP's r²SCAN+rVV10 gave after the learned potential's quench.", "known_error": "It was 4% from the measured density (root mean square) in 45 oxide glasses and dense films.", "g_per_cm3": 7.2}, "thermal_conductivity": {"method": "Calculated by the harmonic theory of Allen and Feldman, in r²SCAN+rVV10 without spin, by our plane-wave PAW DFT code. That relaxed the cell's atoms again at its volume, to 0.003 eV/Å, and found its force constants by perturbation theory, at 500 eV and Γ. They were interpolated to 4×4×4 wavevectors, with the long-ranged forces of the Born charges. A mode's diffusivity sums its couplings to the others by the heat flux, and we gave that sum's delta function a Gaussian's standard deviation of 1.4 meV, which is four spacings of the lower half of the modes. The modes have Bose–Einstein statistics, and the structure is frozen at every temperature. Anharmonicity, the long free paths of sound waves, any electrons' heat and a film's interfaces are left out.", "known_error": "It usually reads low, and it failed its check on films. For about 55 bulk oxide glasses at room temperature, it gave a median 0.8 of the measured value, and 0.65 to 1.1 for eight in ten. About a quarter of those were measured as diffusivities, which we multiplied by our own heat capacities. For 19 oxide and nitride films the median was 0.8 too, but that range was 0.5 to 1.6, and it predicted the changes between one laboratory's films no better than assuming none. In–Zn and In–Ga–Zn oxides read 0.45 to 0.75, and no oxide of Hf or Zr could be checked. Other temperatures are nearly unchecked, and the cold values can be much lower still, as Si₃N₄'s was at 100 K.", "at_300_k_w_per_m_k": 0.65, "along_x_y_and_z_at_300_k_w_per_m_k": [0.636, 0.668, 0.647], "by_temperature_w_per_m_k": {"100 K": 0.321, "150 K": 0.435, "200 K": 0.526, "250 K": 0.596, "300 K": 0.65, "400 K": 0.724, "500 K": 0.768, "600 K": 0.796}}, "dielectric_response": {"method": "Perturbation theory in r²SCAN+rVV10 by our DFT code, on a shifted 2×2×2 mesh, with the ions' part from the harmonic modes at Γ. One soft mode can dominate that part in a cell.", "known_error": "These weren't themselves checked against measurements. In 356 oxide cells both constants were a median 2% above those of a method in VASP, whose static constant erred by about 25% against measured oxides. That one was 1.6 to 1.8 times too high for five of nine films with much La or Zr, and only 0.4 to 0.6 of the four highest measured constants, those of Nb₂O₅, SrTa₂O₆, LaLuO₃ and a bismuth borate.", "electronic_dielectric_constant": 4.7, "static_dielectric_constant": 15.3, "mean_born_charges_e": {"Hf": 4.69, "N": -2.81, "O": -2.36, "Si": 3.31}}, "run_times": ["r²SCAN+rVV10 relaxation, perturbation theory with a field and Allen–Feldman sums in our DFT code (99 atoms): 724 s on 16 vCPUs (AMD EPYC)."]}